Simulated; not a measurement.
{"molecule": "Si(NCO)", "what": "The cross section and rate for the ionisation of (isocyanato)silicon by electrons, with its polarisability, in the gas", "formula": "CNOSi", "ligands": {"NCO": "isocyanato"}, "about": "Each species is calculated as one molecule in vacuum, in its lowest form found. Molecules are chosen to fill series, and some have never been made.", "series": ["The ions of M(NCO), in the gas", "The ions of SiX, in the gas", "The ions of SiHₙ(NCO), in the gas", "The ions of SiMeₙ(NCO), in the gas", "The ions of SiFₙ(NCO), in the gas", "The ions of SiClₙ(NCO), in the gas", "The ions of Si(NCO)ₙ, in the gas"], "method": {"structure": "The lowest form found of the neutral, a doublet, from starts that the learned potential OrbMol-v2 proposed. It was relaxed in ωB97X-D3(BJ), in PySCF.", "cross_section": "The binary-encounter-Bethe (BEB) model of Kim and Rudd (Phys. Rev. A 50, 3954), a formula with no fitted constant, on the binding and kinetic energies of Hartree–Fock orbitals from PySCF 2.15.1. Those are in def2-TZVP. The level with the largest share (96%) of the orbital that ωB97X-D3(BJ)'s ion lacks is moved to ωB97M-V's vertical ionisation energy, as is any that lies above that, and the others keep Hartree–Fock's energies, which are often too deep. The rates depend strongly on those levels, so they're rougher than the peak. It's the total over all the ions that a collision gives, but leaves out excitation followed by autoionisation. Orbitals of like energies are listed together. Atoms beyond Ne have that basis uncontracted, and SBKJC core potentials, after Huo and Kim (Chem. Phys. Lett. 319, 576). Ionisation from those cores is left out.", "on_G₀W₀'s_levels": "The same sum, on ωB97X-D3(BJ)'s orbitals in that basis, with their binding energies from PySCF's G₀W₀ (density-fitted, by analytic continuation), and with no level moved. Each estimates a band of the photoelectron spectrum, without spin–orbit coupling, though beyond about 20 eV a real band often breaks up into satellites. Levels that DFT puts deeper than 40 eV only keep DFT's energies, and are marked so. A level's make-up is Löwdin's, in the free atoms' orbitals. Each spin has levels of its own, which only roughly stand for the ion's multiplets.", "dipole_and_polarisability": "ωB97M-V without its VV10 term, in PySCF, with all electrons in x2c-TZVPPall and diffuse functions. The polarisability is the electronic part alone, from the dipole in small static fields."}, "checks_against_measurements": ["On 13 measured peak cross sections of main-group molecules (etchants, CO2 and halides of Si, Ga, Ge and Sn), BEB on Hartree–Fock's levels is off by a mean of 1.54 Å² (20.6%), and it misses the limits that were set beforehand (20% in values, 50% in their differences, and 85% of those with the right sign). Its mean signed error is -9.8%, and its largest is 3.71 Å². Its differences between related molecules are 38% off, and 10 of the 11 that are clearly not zero have the right sign. On those 13, BEB on G₀W₀'s levels is off by 22.7%, and misses the limits too. On 7 more (alcohols, oxides of nitrogen and C2H2), which are too few to judge, the two are off by 12.5% and 20.6%, or 16.1% and 19.5% with a rough value for SiMe4.", "The rates, and the cross sections away from the peak, aren't checked.", "On 240 measured photoelectron bands up to 20 eV, of 50 small closed-shell molecules with no metal (matched in order), G₀W₀ is off by a mean of 0.24 eV (1.6%) and at most 1.0 eV, which passes the limit of 3% that was set beforehand. On 58 measured first bands of closed shells, many with heavy atoms, G₀W₀ is off by a mean of 0.15 eV (1.3%) and at most 0.5 eV, which passes the limit of 3% that was set beforehand. Radicals' aren't checked.", "On 16 measured polarisabilities (of hydrides, halides, three metallocenes and OsO4), ωB97M-V is off by a mean of 0.31 Å³ (3.6%), which passes the limit of 6% that was set beforehand, as do its trends. It had no case like this one, so this counts as unchecked."], "vertical_ionisation_energy_eV": {"ωB97M-V": 6.91, "PBE0-D3(BJ)": 7.23, "r²SCAN-D4": 7.25, "B2GP-PLYP-D3(BJ)": 7.04, "CCSD(T)": 7.08}, "Hartree–Fock_orbitals_[binding_eV,kinetic_eV,electrons]": [[7.6, 17.9, 1, "moved to the ionisation energy"], [11.5, 14.7, 1], [12.9, 48.5, 3], [13.1, 18.5, 1], [13.3, 46.2, 1], [17.8, 45.9, 3], [18.2, 46.7, 1], [20.0, 68.8, 2], [22.8, 44.0, 2], [34.3, 58.9, 2], [40.1, 75.1, 2], [310.6, 435.9, 2], [424.3, 601.7, 2], [561.1, 794.4, 2]], "BEB_cross_section_Å²": {"8 eV": 0.25, "10 eV": 0.69, "12 eV": 1.08, "15 eV": 1.97, "20 eV": 3.45, "30 eV": 5.63, "50 eV": 7.31, "70 eV": 7.64, "100 eV": 7.39, "200 eV": 5.87, "500 eV": 3.47, "1000 eV": 2.11}, "its_peak": {"eV": 72, "Å²": 7.64}, "BEB_rate_coefficient_for_Maxwellian_electrons_m³_per_s": {"kT = 2 eV": {"value": 7.4e-16, "with_the_methods'_highest_and_lowest_ionisation_energies": [5.9e-16, 7.4e-16]}, "kT = 3 eV": {"value": 3.5e-15, "with_the_methods'_highest_and_lowest_ionisation_energies": [3e-15, 3.5e-15]}, "kT = 5 eV": {"value": 1.5e-14, "with_the_methods'_highest_and_lowest_ionisation_energies": [1.4e-14, 1.5e-14]}, "kT = 10 eV": {"value": 6.2e-14, "with_the_methods'_highest_and_lowest_ionisation_energies": [5.9e-14, 6.2e-14]}}, "on_G₀W₀'s_levels": {"G₀W₀_levels_[binding_eV,kinetic_eV,electrons,make-up]": [[7.2, 19.2, 1, "84% Si 3p"], [11.6, 17.6, 1, "67% Si 3s, 22% Si 3p"], [12.0, 50.8, 3, "55% N 2p, 38% O 2p"], [12.2, 49.2, 1, "51% N 2p, 38% O 2p"], [12.5, 20.2, 1, "64% Si 3s, 21% Si 3p"], [16.3, 45.6, 4, "40% O 2p, 37% C 2p"], [17.6, 71.2, 2, "68% O 2p, 21% O 2s"], [20.2, 41.6, 2, "56% N 2p"], [29.3, 60.4, 2, "47% N 2s, 26% C 2p"], [34.3, 76.4, 2, "55% O 2s"], [283.8, 435.2, 2, "99% C 1s", "DFT's"], [393.0, 601.2, 2, "99% N 1s", "DFT's"], [524.5, 793.7, 2, "100% O 1s", "DFT's"]], "BEB_cross_section_Å²": {"8 eV": 0.147, "10 eV": 0.535, "12 eV": 0.887, "15 eV": 1.93, "20 eV": 3.63, "30 eV": 6.04, "50 eV": 7.93, "70 eV": 8.29, "100 eV": 8.03, "200 eV": 6.37, "500 eV": 3.77, "1000 eV": 2.29}, "its_peak": {"eV": 72, "Å²": 8.29}, "BEB_rate_coefficient_for_Maxwellian_electrons_m³_per_s": {"kT = 2 eV": 6e-16, "kT = 3 eV": 3.2e-15, "kT = 5 eV": 1.5e-14, "kT = 10 eV": 6.5e-14}, "agreement": "Its first level, at 7.24 eV, is 5% above ωB97M-V's vertical ionisation energy without its spin–orbit shift. Its peak is 9% above that on Hartree–Fock's levels, and its rate at kT = 3 eV is 10% below theirs."}, "in_ωB97M-V": {"dipole_moment_D": 1.33, "mean_polarisability_Å³": 9.06}, "atoms_in_ωB97X-D3(BJ)_Å": "Si 0.000 0.000 0.000; O -1.401 -1.071 -3.675; C -1.003 -0.764 -2.624; N -0.592 -0.448 -1.539", "run_times": ["ωB97X-D3(BJ) relaxations of a neutral species, with its vibrations, and its single points in four functionals and with spin–orbit coupling, and its ions at that structure, its Hartree–Fock orbitals and its dipole in small fields, in PySCF (4 atoms): 215 s on 4 vCPUs (AMD EPYC).", "ωB97X-D3(BJ) single points of a neutral and its cation, with the neutral's Hartree–Fock orbitals and G0W0 levels, in PySCF (4 atoms): 32 s on 4 vCPUs (AMD EPYC)."]}